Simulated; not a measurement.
{"material": "I4₁/amd Sn(100) on Pmmn Cu₃Al(100)", "family": "joints between two conductors", "design": {"substrate": "Cu3Al", "film": "Sn", "fit": 1}, "method": "One abrupt interface between two stoichiometric slabs in vacuum, at 0 K, with the film strained to the substrate. Indices are on the axes of each space group's standard setting. Each crystal was relaxed beforehand in r²SCAN+rVV10 in VASP. The learned potential PET-MAD ranked its faces and endings, and with D3 chose the arrangement, and but for magnetic metals and some other magnets set the film's thinning and inner displacements and each slab's far face, which DFT holds as they are. r²SCAN+rVV10 in our DFT code (PAW, 480 eV, dipole correction) relaxed up to 6 Å on each side of the interface, and the same atoms of each slab alone, for up to three pairs of endings. The values are those of the pair with the highest work of separation less the cost of its two cuts, which is the potential's less what the bare slabs gain in DFT.", "check_against_measurements": {"summary": "The works were compared with published values for 30 pairs. The 6 pairs of solid elements, whose values rest on estimated surface energies, were 0.27 J/m² off (root mean square), but the 24 of a metal on a carbide, nitride or boride, mostly measured as liquid drops and then raised by 28% (the median by which the solid metals' calculated surface energies exceed their liquids' measured surface tensions), were 1.3 J/m² too high on average, and their differences hardly beat predicting none (1.15 against 1.26 J/m²). The work functions of 41 faces, nearly all of elements, were 0.31 eV off, and 0.11 eV too low on average. Works between other compounds, and the distance, are unchecked. About a fifth of the library was added after this comparison: most of its magnets, ordered alloys and semimetals, every crystal of over 24 atoms, and those with Pr, Nd or a noble gas.", "properties": {"work of separation": {"bar": "missed, with an error in a change of 1.18 J/m², against a bar of 0.45 and 1.44 for predicting no change", "least_change_taken_as_resolved": "1.45 J/m²"}, "contact potential": {"bar": "missed, with an error in a change of 0.41 eV, against a bar of 0.30 and 0.82 for predicting no change", "least_change_taken_as_resolved": "0.45 eV"}}}, "warnings": ["Nothing tests how far the two crystals would react in time, or whether this interface could be grown. Other faces, endings or oxygen contents can give very different values."], "substrate": {"formula": "Cu3Al", "space_group": "Pmmn", "lattice_lengths_A": [4.175, 5.096, 4.498], "face": "(100)", "cells_in_the_ending": 1, "outer_planes_before_relaxing": "Cu₃Al, Cu₃Al at 2.1 Å", "on_the_relaxed_bare_face": "each element's outermost atom lies at a depth of 0.0 Å for Al and 0.1 Å for Cu", "bare_work_function_eV": 4.92}, "film": {"formula": "Sn", "space_group": "I4_1/amd", "lattice_lengths_A": [5.836, 5.836, 3.185], "face": "(100)", "cells_in_the_ending": 1, "outer_planes_before_relaxing": "Sn₂, Sn₂ at 2.9 Å", "note": "The lattice lengths are the unstrained crystal's, and the bare levels the strained film's.", "bare_work_function_eV": 4.17}, "fit": "5 cells of Sn(100) on 4 of Cu₃Al(100), with [01-1] along [01-1], in 91.7 Å² and 136 atoms; the film is strained by +3.2% and −4.4% in the plane and +1.0% along its normal", "values": {"work_of_separation_J_per_m2": 1.79, "shortest_distance_across_A": 2.62, "contact_potential_eV": -0.75}, "standard_errors": {}, "definitions": {"work_of_separation_J_per_m2": "The energy to part the interface into two relaxed slabs, with the film still strained.", "shortest_distance_across_A": "The shortest distance between an atom of the substrate and one of the film.", "contact_potential_eV": "The film's work function less the substrate's, on the bare faces that join."}, "search": ["the learned potential PET-MAD, with D3's dispersion, relaxed 32 placings, and has a work of separation of 2.10 J/m² for this one", "Cu₃Al ends, before relaxing and in one cell of its face, in Cu₃Al, Cu₃Al at 2.1 Å", "Sn ends, before relaxing and in one cell of its face, in Sn₂, Sn₂ at 2.9 Å"], "other_endings": [], "bonding": "shortest distance across 2.62 Å (Sn–Cu, the film's atom first); contacts within 1.17 times their covalent radii and 0.7 Å of both atoms' shortest: Sn–Cu 25.1 per nm² at 2.62–3.16 Å, Sn–Al 6.5 per nm² at 2.77–2.99 Å", "structure": {"cell_A": [[4.498, 5.096, 0.0], [-8.996, 10.192, 0.0], [0.0, 0.0, 35.84]], "symbols": "Cu Cu Cu Al Cu Cu Cu Al Cu Cu Cu Al Cu Cu Cu Al Cu Cu Cu Al Cu Cu Cu Al Cu Cu Cu Al Cu Cu Cu Al Cu Cu Cu Al Cu Cu Cu Al Cu Cu Cu Al Cu Cu Cu Al Cu Cu Cu Al Cu Cu Cu Al Cu Cu Cu Al Cu Cu Cu Al Cu Cu Cu Al Cu Cu Cu Al Cu Cu Cu Al Cu Cu Cu Al Cu Cu Cu Al Cu Cu Cu Al Cu Cu Cu Al Cu Cu Cu Al Sn Sn Sn Sn Sn Sn Sn Sn Sn Sn Sn Sn Sn Sn Sn Sn Sn Sn Sn Sn Sn Sn Sn Sn Sn Sn Sn Sn Sn Sn Sn Sn Sn Sn Sn Sn Sn Sn Sn Sn", "substrate_atoms": 96, "positions_from_the_learned_potential_A": [[-0.75, 5.09, 7.11], [-2.99, 8.92, 7.11], [-2.99, 6.37, 7.11], [-0.74, 7.64, 7.02], [-3.78, 7.64, 9.19], [-1.52, 8.91, 9.19], [-1.52, 6.38, 9.19], [-3.76, 5.1, 9.18], [-0.75, 5.1, 11.25], [-2.99, 8.92, 11.26], [-2.99, 6.37, 11.26], [-0.76, 7.64, 11.26], [-3.77, 7.64, 13.32], [-1.53, 8.92, 13.33], [-1.52, 6.37, 13.32], [-3.77, 5.09, 13.33], [-0.77, 5.09, 15.38], [-3.0, 8.9, 15.39], [-2.98, 6.36, 15.37], [-0.74, 7.66, 15.39], [-3.76, 7.63, 17.43], [-1.51, 8.9, 17.49], [-1.52, 6.37, 17.42], [-3.77, 5.11, 17.41], [-0.75, 10.19, 7.11], [-7.49, 8.92, 7.11], [-2.99, 11.46, 7.11], [-5.24, 7.64, 7.02], [-3.78, 12.74, 9.19], [-6.02, 8.91, 9.19], [-1.52, 11.48, 9.19], [-3.76, 10.19, 9.18], [-0.75, 10.19, 11.25], [-7.49, 8.92, 11.26], [-2.99, 11.46, 11.26], [-5.25, 7.64, 11.26], [-3.76, 12.74, 13.33], [-6.02, 8.92, 13.33], [-1.53, 11.47, 13.34], [-3.77, 10.19, 13.34], [-0.76, 10.2, 15.41], [-7.49, 8.92, 15.4], [-2.99, 11.47, 15.42], [-5.26, 7.64, 15.41], [-3.77, 12.75, 17.5], [-6.01, 8.92, 17.52], [-1.51, 11.47, 17.61], [-3.73, 10.18, 17.42], [-5.24, 10.19, 7.11], [1.5, 3.82, 7.11], [-7.49, 11.46, 7.11], [-5.24, 12.74, 7.02], [0.72, 2.55, 9.19], [2.98, 3.81, 9.19], [-6.02, 11.48, 9.19], [-8.26, 10.19, 9.18], [-5.25, 10.19, 11.25], [1.5, 3.82, 11.26], [-7.49, 11.46, 11.26], [-5.25, 12.74, 11.26], [0.74, 2.55, 13.33], [2.98, 3.82, 13.33], [-6.02, 11.47, 13.34], [-8.26, 10.2, 13.33], [-5.26, 10.19, 15.43], [1.51, 3.82, 15.4], [-7.47, 11.48, 15.43], [-5.24, 12.74, 15.41], [0.72, 2.55, 17.53], [2.97, 3.85, 17.44], [-6.01, 11.47, 17.6], [-8.28, 10.17, 17.4], [3.75, 5.09, 7.11], [-2.99, 3.82, 7.11], [1.51, 6.37, 7.11], [-0.74, 2.55, 7.02], [0.72, 7.64, 9.19], [-1.52, 3.81, 9.19], [2.98, 6.38, 9.19], [0.73, 5.1, 9.18], [3.75, 5.1, 11.25], [-2.99, 3.82, 11.26], [1.5, 6.37, 11.26], [-0.76, 2.55, 11.26], [0.73, 7.65, 13.32], [-1.52, 3.82, 13.32], [2.98, 6.37, 13.33], [0.74, 5.09, 13.32], [3.74, 5.1, 15.38], [-2.99, 3.81, 15.41], [1.48, 6.38, 15.39], [-0.74, 2.55, 15.41], [0.74, 7.64, 17.57], [-1.52, 3.83, 17.52], [2.96, 6.38, 17.44], [0.71, 5.1, 17.41], [2.3, 6.39, 28.82], [0.09, 3.42, 28.81], [0.02, 3.9, 25.87], [2.35, 5.91, 25.87], [2.29, 6.41, 22.9], [0.09, 3.4, 22.93], [-0.04, 3.79, 19.89], [2.26, 5.75, 19.89], [-3.1, 4.35, 28.82], [-0.81, 6.48, 28.81], [-0.88, 6.96, 25.87], [-3.05, 3.87, 25.87], [-3.12, 4.39, 22.93], [-0.8, 6.47, 22.88], [-0.81, 7.12, 19.83], [-2.97, 3.9, 19.92], [-4.0, 7.41, 28.82], [-1.71, 9.54, 28.81], [-1.78, 10.02, 25.87], [-3.95, 6.93, 25.87], [-4.01, 7.44, 22.9], [-1.71, 9.51, 22.92], [-2.0, 9.92, 19.91], [-3.95, 6.75, 19.88], [-4.9, 10.46, 28.82], [-2.61, 12.6, 28.81], [-2.68, 13.08, 25.87], [-4.85, 9.99, 25.87], [-4.92, 10.51, 22.95], [-2.59, 12.58, 22.92], [-2.5, 12.92, 19.88], [-5.05, 10.06, 19.95], [-5.8, 13.52, 28.82], [-8.01, 10.56, 28.81], [-8.08, 11.04, 25.87], [-5.75, 13.05, 25.87], [-5.82, 13.54, 22.89], [-8.01, 10.52, 22.92], [-8.01, 11.24, 19.94], [-5.48, 13.11, 19.83]], "relaxed_positions_A": [[-0.75, 5.09, 7.11], [-2.99, 8.92, 7.11], [-2.99, 6.37, 7.11], [-0.74, 7.64, 7.02], [-3.78, 7.64, 9.19], [-1.52, 8.91, 9.19], [-1.52, 6.38, 9.19], [-3.76, 5.1, 9.18], [-0.75, 5.1, 11.25], [-2.99, 8.92, 11.26], [-2.99, 6.37, 11.26], [-0.76, 7.64, 11.26], [-3.77, 7.64, 13.34], [-1.54, 8.92, 13.34], [-1.53, 6.37, 13.34], [-3.79, 5.09, 13.35], [-0.77, 5.09, 15.4], [-3.0, 8.91, 15.42], [-2.98, 6.35, 15.4], [-0.74, 7.66, 15.41], [-3.77, 7.63, 17.44], [-1.53, 8.91, 17.52], [-1.52, 6.37, 17.45], [-3.78, 5.1, 17.45], [-0.75, 10.19, 7.11], [-7.49, 8.92, 7.11], [-2.99, 11.46, 7.11], [-5.24, 7.64, 7.02], [-3.78, 12.74, 9.19], [-6.02, 8.91, 9.19], [-1.52, 11.48, 9.19], [-3.76, 10.19, 9.18], [-0.75, 10.19, 11.25], [-7.49, 8.92, 11.26], [-2.99, 11.46, 11.26], [-5.25, 7.64, 11.26], [-3.76, 12.74, 13.35], [-6.04, 8.91, 13.34], [-1.54, 11.47, 13.34], [-3.79, 10.19, 13.36], [-0.77, 10.2, 15.43], [-7.49, 8.93, 15.43], [-2.99, 11.46, 15.44], [-5.26, 7.64, 15.42], [-3.76, 12.75, 17.54], [-6.01, 8.92, 17.54], [-1.52, 11.47, 17.64], [-3.76, 10.18, 17.45], [-5.24, 10.19, 7.11], [1.5, 3.82, 7.11], [-7.49, 11.46, 7.11], [-5.24, 12.74, 7.02], [0.72, 2.55, 9.19], [2.98, 3.81, 9.19], [-6.02, 11.48, 9.19], [-8.26, 10.19, 9.18], [-5.25, 10.19, 11.25], [1.5, 3.82, 11.26], [-7.49, 11.46, 11.26], [-5.25, 12.74, 11.26], [0.74, 2.55, 13.34], [2.97, 3.81, 13.34], [-6.03, 11.47, 13.34], [-8.28, 10.2, 13.36], [-5.28, 10.19, 15.44], [1.51, 3.83, 15.43], [-7.47, 11.48, 15.45], [-5.23, 12.74, 15.43], [0.72, 2.55, 17.56], [2.96, 3.83, 17.48], [-6.01, 11.48, 17.62], [-8.29, 10.18, 17.44], [3.75, 5.09, 7.11], [-2.99, 3.82, 7.11], [1.51, 6.37, 7.11], [-0.74, 2.55, 7.02], [0.72, 7.64, 9.19], [-1.52, 3.81, 9.19], [2.98, 6.38, 9.19], [0.73, 5.1, 9.18], [3.75, 5.1, 11.25], [-2.99, 3.82, 11.26], [1.5, 6.37, 11.26], [-0.76, 2.55, 11.26], [0.72, 7.65, 13.33], [-1.54, 3.81, 13.34], [2.96, 6.38, 13.35], [0.72, 5.09, 13.35], [3.73, 5.1, 15.41], [-2.98, 3.81, 15.43], [1.48, 6.39, 15.41], [-0.73, 2.55, 15.44], [0.73, 7.65, 17.58], [-1.53, 3.82, 17.56], [2.94, 6.38, 17.47], [0.7, 5.11, 17.44], [2.29, 6.38, 28.86], [0.08, 3.42, 28.86], [0.01, 3.9, 25.91], [2.34, 5.91, 25.92], [2.27, 6.41, 22.92], [0.07, 3.37, 22.97], [-0.06, 3.8, 19.95], [2.26, 5.7, 19.92], [-3.1, 4.35, 28.86], [-0.82, 6.48, 28.86], [-0.89, 6.96, 25.91], [-3.05, 3.87, 25.92], [-3.12, 4.42, 22.97], [-0.77, 6.47, 22.91], [-0.82, 7.13, 19.86], [-2.98, 3.9, 19.98], [-4.0, 7.4, 28.86], [-1.72, 9.54, 28.86], [-1.79, 10.02, 25.91], [-3.95, 6.93, 25.92], [-4.04, 7.45, 22.94], [-1.69, 9.49, 22.95], [-2.05, 9.92, 19.96], [-3.94, 6.76, 19.9], [-4.9, 10.46, 28.86], [-2.62, 12.59, 28.86], [-2.69, 13.07, 25.91], [-4.85, 9.99, 25.92], [-4.92, 10.52, 22.99], [-2.6, 12.56, 22.95], [-2.51, 12.93, 19.93], [-5.06, 10.05, 20.01], [-5.8, 13.52, 28.86], [-8.02, 10.56, 28.86], [-8.08, 11.04, 25.91], [-5.75, 13.04, 25.92], [-5.84, 13.56, 22.92], [-7.97, 10.51, 22.96], [-8.04, 11.23, 19.99], [-5.48, 13.08, 19.87]], "largest_force_eV_per_A": 0.007}, "run_times": ["structure search with the learned potential PET-MAD and D3 (136 atoms): 154 s on 16 vCPUs (AMD EPYC).", "r²SCAN+rVV10 relaxation of a slab in our DFT code, 3 runs (40 to 136 atoms): 94 to 659 s each on 16 vCPUs (AMD EPYC).", "r²SCAN+rVV10 single point of a slab in our DFT code (136 atoms): 215 s on 60 vCPUs (AMD EPYC).", "r²SCAN+rVV10 single point of a slab in our DFT code, 2 runs (40 to 96 atoms): 40 to 261 s each on 16 vCPUs (AMD EPYC)."]}